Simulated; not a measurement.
{"formula": "BaAg2CrS4", "space_group": "I-42m", "property": "effective masses", "method": {"name": "r²SCAN without spin–orbit coupling or phonons, as the bare bands' conductivity masses, averaged over each edge's carriers at 300 K", "program": "The DFT code and BoltzTraP2 26.3.1", "known_error": "We have no test on magnets, whose masses depend strongly on the functional."}, "notes": ["A carrier's mass is the harmonic mean over directions.", "The distance to the next band is the least at one k-point, among the states within 0.1 eV of the edge.", "The moments are held in their order, which a real crystal may have lost at 300 K. Another order, even of nearly the same energy, can halve or double a heavy mass.", "The remaining notes are on the crystal's structure and ground state.", "r²SCAN can choose the wrong magnetic order, or give one to a crystal that really has none."], "caution": "Some of these results are doubtful; see the notes after them.", "values": {"electron_mass_mₑ": 2.3, "electron_masses_by_direction_mₑ": {"in the ab plane": 2.7, "along c": 1.7}, "electron_density_of_states_mass_mₑ": 3.8, "effective_density_of_conduction_states_at_300_K_per_cm3": 1.8e+20, "distance_to_the_next_conduction_band_of_its_spin_eV": 0.14, "hole_mass_mₑ": 0.8, "hole_masses_by_direction_mₑ": {"in the ab plane": 0.61, "along c": 2.1}, "hole_density_of_states_mass_mₑ": 0.82, "effective_density_of_valence_states_at_300_K_per_cm3": 1.9e+19, "distance_to_the_next_valence_band_of_its_spin_eV": 0.83}, "structure": {"cell": {"a": 6.753, "c": 8.192}, "sites": [["Ag", "4d", 0, 0.5, 0.25], ["Ba", "2a", 0, 0, 0], ["Cr", "2b", 0, 0, 0.5], ["S", "8i", 0.1876, 0.1876, 0.3462]], "relaxed_in": "r²SCAN", "starting_structure": "a calculated one from the Alexandria database"}, "ground_state": {"method": "r²SCAN", "program": "dft", "energy_above_hull_meV_per_atom": 76, "magnetic_order": "antiferromagnetic"}, "notes_on_the_results": {"notes": ["The gap of these bands, 0.50 eV, is well under HSE06's, 0.99, but HSE06 can overstate the gaps of such compounds, so either may be the nearer.", "The real crystal may be a metal, without these band edges.", "The magnetic cell is twice as large as the crystal's primitive cell. That folds the bands, so the next band can be the same one, brought from another wavevector.", "The remaining notes are on the crystal's structure and ground state.", "Without a U, the gap in r²SCAN of a compound with moments on an open d shell can be several times too narrow."]}, "run_times": {"this_property": ["r²SCAN single point with band energies, 5 runs (16 atoms, 96 k-points, spin-polarised): from 18 s (bands at 24 k-points) to 97 s (bands at 320 k-points) on 16 vCPUs (AMD EPYC), summing to 5.1 min.", "BoltzTraP2, band interpolation and Boltzmann transport (16 atoms, 8 bands, 269 irreducible k-points): 3 s on 4 vCPUs (AMD EPYC).", "Together these used 82 vCPU-minutes."]}}